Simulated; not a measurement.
{"formula": "C13H8N2O5", "space_group": "P-1", "property": "refractive index and optical absorption", "method": {"name": "r²SCAN+rVV10 by independent particles, moved to HSE06's gap, without excitons, local fields, phonons or spin–orbit coupling", "program": "dft", "known_error": "In our tests on three crystals of molecules or rare-gas atoms the refractive index was 6 to 9% too high, partly because their relaxed cells are denser than the measured ones."}, "notes": ["Local fields, which are strong in a molecule or a molecular ion, would lower the index most along its bonds, and can halve the birefringence, though they hardly changed a carbonate's.", "The onsets rest on HSE06's gap, which is too narrow in such crystals, and leave out excitons, which lower a real edge and so take back much of that error, or reverse it. In our two tests, that gap lay 0.3 and 0.4 eV above the measured edge of absorption.", "Coordinates of k are in the reciprocal axes of the conventional cell.", "The remaining notes are on the crystal's structure and ground state.", "In a crystal of molecules, the gap in r²SCAN+rVV10 was typically 35 to 45% narrower than by G₀W₀ in our tests."], "values": {"refractive_index_at_long_wavelengths": 1.85, "electronic_permittivity": 3.43, "refractive_index_at_589_nm": 1.92, "refractive_index_at_589_nm_by_polarisation": {"at 39° from a": 1.6, "at 32° from b": 2.02, "at 46° from c": 2.1}, "birefringence_at_long_wavelengths": 0.441, "birefringence_at_589_nm": 0.499, "abbe_number": 16, "onset_of_direct_absorption_at_1_per_μm_eV": 3.79, "onset_above_band_gap_eV": 0.02, "onset_of_direct_absorption_at_10_per_μm_eV": 4.26, "direct_absorption_at_589_nm_per_μm": 0, "efficiency_of_an_ideal_solar_cell_0.5_μm_thick_by_direct_absorption_percent": 0.3}, "structure": {"cell": {"a": 7.375, "b": 7.867, "c": 10.361, "alpha": 76.57, "beta": 85.62, "gamma": 69.96}, "sites": [["C", "2i", 0.0014, 0.0419, 0.2571], ["C", "2i", 0.0451, 0.2048, 0.2132], ["C", "2i", 0.0827, 0.8936, 0.1942], ["C", "2i", 0.1255, 0.9852, 0.6266], ["C", "2i", 0.1722, 0.2121, 0.1078], ["C", "2i", 0.2049, 0.9078, 0.0866], ["C", "2i", 0.252, 0.0678, 0.0428], ["C", "2i", 0.3067, 0.833, 0.6107], ["C", "2i", 0.3389, 0.4377, 0.4243], ["C", "2i", 0.3911, 0.6825, 0.7145], ["C", "2i", 0.4011, 0.8492, 0.4888], ["C", "2i", 0.4251, 0.2863, 0.5261], ["C", "2i", 0.4338, 0.4514, 0.3035], ["H", "2i", 0.0132, 0.6789, 0.7392], ["H", "2i", 0.0433, 0.7698, 0.2282], ["H", "2i", 0.2024, 0.5404, 0.4406], ["H", "2i", 0.2616, 0.7948, 0.0357], ["H", "2i", 0.3229, 0.6681, 0.8108], ["H", "2i", 0.3388, 0.9656, 0.4077], ["H", "2i", 0.3429, 0.0849, 0.9574], ["H", "2i", 0.372, 0.5667, 0.2217], ["O", "2i", 0.0826, 0.1353, 0.5476], ["O", "2i", 0.1225, 0.5202, 0.0994], ["O", "2i", 0.1856, 0.3968, 0.6726], ["O", "2i", 0.3576, 0.3756, 0.9843], ["O", "2i", 0.3973, 0.1242, 0.7381], ["N", "2i", 0.221, 0.3809, 0.0604], ["N", "2i", 0.329, 0.2686, 0.6546]], "relaxed_in": "r²SCAN+rVV10", "starting_structure": "a measured one from the Crystallography Open Database"}, "ground_state": {"method": "r²SCAN+rVV10", "program": "dft", "energy_above_hull_meV_per_atom": 469, "magnetic_order": "none"}, "notes_on_the_results": {"notes": ["Every transition is moved up by 1.10 eV, which makes the least direct gap 3.79 eV, as in HSE06. That is also its band gap, to within 0.02 eV.", "The transition across r²SCAN+rVV10's least direct gap, at a point near k = (−0.44, 0.08, 0.35), is weak: its Kane energy 2|p|²/m is 0.08 eV, as a mean over polarisations. The first transition at that point whose mean Kane energy is 1 eV or more lies 1.00 eV higher.", "The polarisations' onsets lie close together: their spread, from where one reaches 1 per μm to where all do, is 0.07 eV.", "Up to 11 eV, the mean ε₂, smoothed by 0.1 eV, has peaks of 5.7 at 4.9 eV, 4.4 at 5.8 eV, 3.1 at 7.1 eV and 0.77 at 8.7 eV."]}, "run_times": {"this_property": ["HSE06 single point with band energies (56 atoms, 18 k-points, bands at 10 k-points): 49 s on 32 vCPUs (Intel Xeon).", "r²SCAN+rVV10 single point with independent-particle optics (56 atoms, 40 k-points, 234 bands, k·p interpolation between the k-points): 44 s on 16 vCPUs (AMD EPYC).", "r²SCAN+rVV10 single point with independent-particle optics (56 atoms, 40 k-points, 1 k-point for the optics, 78 empty bands): 36 s on 16 vCPUs (AMD EPYC).", "Together these used 47 vCPU-minutes."]}}